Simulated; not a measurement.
{"property": "capture of carriers at a defect's level", "host": "cuprite Cu₂O", "formula": "Cu2O", "space_group": "Pn-3m", "defect": "an interstitial H", "symbol": "H_i", "level": "(0/-1)", "method": "Every value is calculated by DFT, and not measured, in our plane-wave PAW DFT code. Each is under its method's name: the screened hybrid HSE06; DD-r²SCAN, which is r²SCAN with a share of 1/ε∞ = 0.156 of unscreened exact exchange; the middle-range hybrid HISS; or plain r²SCAN, whose gap is too narrow. The cell has 120 sites, on r²SCAN's lattice, with one mean-value k-point and smooth cutoffs centred on 510 eV (HSE06 and HISS) and 540 eV (DD-r²SCAN and r²SCAN). Each charge's start came from a search of many sites, shapes and spins in r²SCAN and HSE06, on an earlier build. HSE06 relaxed those starts. To find two states that a downhill path joins, one charge's structure is then given the other charge and relaxed. Each method relaxed both states at those spins, and followed each along the line through the minima, with closed shells kept unpolarised. Lower electronic states were searched for at both minima's structures, and not at the other points. The points take a looser SCF tolerance than the default, which moved a test's energy by under 0.2 meV. Where the carrier leaves its orbital on the defect, the difference of the two curves is extended as a straight line. Levels have Kumagai and Oba's correction (Phys. Rev. B 89, 195205), and count from that method's own band edges. The ions beyond the cell are added, as a second vibration that a point charge displaces, to the relaxation energies, Huang–Rhys factors, light, barriers and cross-sections. Cross-sections follow Alkauskas, Yan and Van de Walle (Phys. Rev. B 90, 075202), on each method's anharmonic curves. All take HSE06's electron–phonon coupling with the bands within 26 meV of the edge, uncorrected for the cell's charge, and a point charge's Sommerfeld factor at HSE06's harmonic mean mass. That analysis is by our own code. There is no spin–orbit coupling, dispersion term, vibrational entropy or narrowing of the gap by vibrations.", "lab_check": {"result": "This kind missed most of the marks that were set before it was compared with measurements. Only its levels passed. The figures are HSE06's, mostly for Si, Ge and GaN, and no gate oxide or silicon nitride was checked.", "levels": "Passed in HSE06 and DD-r²SCAN, and missed in the other two. 55 of 57 were found, and missed by 0.13 eV on average (10% of the gap), and by up to 0.67. DD-r²SCAN's missed by 0.13, HISS's by 0.18 and r²SCAN's by 0.28. Differences within a host missed by 0.14 eV, which is 90% of their mean size, though those over 0.2 eV had the right sign in 93% of pairs. The only three in oxides (Ga₂O₃ and ZnO) were all about 0.4 eV too shallow (34 to 71% of their depth). HSE06's gaps of GaN and AlN are 8% too narrow, and the other hybrids' 5 to 16% too wide. Oxides' gaps may be further off.", "relaxation_energies": "Missed. 20 were too large by 0.17 eV on average (53% of the measured mean), as an offset and not a factor, and the other hybrids' were larger still. In GaN about 0.07 eV of that comes from how the measured ones are defined. Changes within a host were good to 28%, and those over 0.1 eV had the right sign in 96% of pairs. Ten phonon energies were 37% too low, largely as they leave out the ions beyond the cell.", "light": "Missed. All 16 energies were too low, by 0.45 eV on average (17%; DD-r²SCAN's missed by 12% and HISS's by 11%) and by up to 1.3 in ZnO, though changes over 0.2 eV within a host all had the right sign. Ten widths in GaN were within 11% on average, but their order was unreliable.", "cross_sections": "Missed badly. 30 of 44 got a value. The 16 that release under three times their relaxation energy were off by a median factor of 10, and by up to 10⁵. The other 14 were off by a median factor of about 6,000, and by up to 10¹⁰ or more, nearly all too low, as were all 7 at attractive centres.", "barriers": "Missed. The cross-sections' own had a value for only 11, which missed by 0.02 eV on average, or as much as their size. Of the 16 classical barriers on the curves, 8 were under 0.1 eV, and the rest were 0.12 to 2.3 eV. So a high barrier or a small cross-section here doesn't show that the real capture is slow."}, "known_error": "A random sample, of 69 levels of 25 defects, was repeated in HSE06 in a cell about twice as large, at one k-point. In gaps over 2 eV the levels moved by 0.3% of the gap on average, the relaxation energies by 1.5% of their mean and the barriers by 5% of theirs. In narrower gaps those were 1.3%, 7% and 27%, the last mostly in a few cases. Cross-sections typically moved under twofold, but at worst by over 10⁵ (in Ge). By the later, fuller set of those repeats, about one in nine distances between the minima, and one in seven Huang–Rhys factors, moved by 10% or more. Searching 26 crossings in all coordinates changed their barriers by about 20% of their mean, and lowered 5 by over 0.1 eV. In a small cell, VASP's HSE06 repeated 172 sums of the two relaxation energies to 0.3% of their mean in the wider gaps, and to 0.5% in the narrower. In one more it ended in another electronic state, and was 55% higher. A barrier that rests on an extended curve is rough. Searching 61 defects again, with three times the random moves, found a lower state at 7 of their 183 stable charges (4%).", "definitions": "Q is the mass-weighted distance along the straight line from the higher charge's minimum (x = 0) to the lower's (x = 1). A charge's relaxation energy is its energy at the other's structure above its own minimum. Its phonon energy is from the cell's curvature along Q about that minimum, and its Huang–Rhys factor counts the phonons in its relaxation. A barrier on the curves is the least classical energy at which the two states meet, with the carrier at its band's edge. Tunnelling or a crossing off the line can make a real activation energy far lower, and a repulsive centre's field adds to it. Marcus's is (released − λ)²/4λ, for the mean relaxation energy λ, where the two are within twofold. A capture is inverted if it releases more than the final charge's relaxation energy. Light's energies are vertical ones, between the level and that band's edge. They're given where they lie in the gap and both charges keep the carrier on the defect, and don't show that it glows. A width is at half height, for a Gaussian. It takes one vibration along the line for all those in the cell, and so is narrower than they would give wherever soft and stiff ones both take part. A cross-section is for direct capture by many phonons alone, into one final structure, and is the coefficient over √(3kT/m), with the density-of-states mass. It leaves out capture through excited or hydrogen-like states, other vibrations, Auger capture and light, so a real one can be far larger. The carrier is taken to be in its band, though many oxides trap holes by themselves. A host's atom between the sites, with an empty site beside it, has sometimes just swung aside by about 1 Å, with its bonds whole. A small v is a vacancy.", "notes_with_values_in_HSE06_unless_they_name_another_method": ["Some of these results are doubtful; see the notes after them."], "band_gap_eV": {"HSE06": 2.03, "DD-r²SCAN": 2.14, "HISS": 2.86, "r²SCAN": 0.79}, "level_above_valence_band_eV": {"HSE06": 1.68, "DD-r²SCAN": 1.74, "HISS": 1.99, "r²SCAN": 1.01}, "distance_between_the_minima_u½Å": {"HSE06": 2.34, "DD-r²SCAN": 1.96, "HISS": 2.02, "r²SCAN": 1.39}, "longest_move_of_an_atom_Å": {"HSE06": 0.09, "DD-r²SCAN": 0.08, "HISS": 0.1, "r²SCAN": 0.05}, "part_of_each_relaxation_energy_from_ions_beyond_the_cell_eV": 0.03, "states": [{"charge": 0, "net_spin_μB": 1, "structure_in_HSE06": "One H lies between the sites, with 4 Cu at 1.81 to 1.82 Å.", "relaxation_energy_eV": {"HSE06": 0.19, "DD-r²SCAN": 0.16, "HISS": 0.22, "r²SCAN": 0.07}, "phonon_energy_meV": {"HSE06": 16, "DD-r²SCAN": 17, "HISS": 20, "r²SCAN": 13}, "Huang_Rhys_factor": {"HSE06": 10.0, "DD-r²SCAN": 7.7, "HISS": 9.8, "r²SCAN": 3.5}}, {"charge": -1, "net_spin_μB": 0, "structure_in_HSE06": "One H lies between the sites, with 4 Cu at 1.77 to 1.81 Å.", "relaxation_energy_eV": {"HSE06": 0.16, "DD-r²SCAN": 0.14, "HISS": 0.2, "r²SCAN": 0.07}, "phonon_energy_meV": {"HSE06": 13, "DD-r²SCAN": 15, "HISS": 18, "r²SCAN": 12}, "Huang_Rhys_factor": {"HSE06": 9.9, "DD-r²SCAN": 7.6, "HISS": 9.7, "r²SCAN": 3.3}}], "electron_capture": {"reaction": "H_i(0) + e⁻ → H_i(-1)", "centre": "neutral", "energy_released_eV": {"HSE06": 0.35, "DD-r²SCAN": 0.4, "HISS": 0.86, "r²SCAN": -0.22}, "barrier_on_the_curves_eV": {"HSE06": 0.07}, "Marcus's_barrier_eV": {"HSE06": 0.04, "DD-r²SCAN": 0.11, "HISS": 0.51, "r²SCAN": 0.29}, "emitted_light_eV": {"HSE06": 0.19, "DD-r²SCAN": 0.26, "HISS": 0.67}, "its_width_at_0_K_eV": {"HSE06": 0.15, "DD-r²SCAN": 0.15, "HISS": 0.17}, "absorbed_light_that_frees_the_carrier_eV": {"HSE06": 0.54, "DD-r²SCAN": 0.56, "HISS": 1.09}, "direct_multiphonon_cross_section_at_300_K_cm²": {"HSE06": 1.1e-16, "DD-r²SCAN": 1.7e-17, "HISS": 6e-22, "r²SCAN": 7.9e-21}, "its_range_among_the_hybrids_in_decades": 5.3, "in_HSE06": {"coupling_eV_per_u½Å": 0.0043, "coupling_taken_at": "H_i(-1)", "Sommerfeld_factor_at_300_K": 1.0, "coefficient_at_300_K_cm³_per_s": 1.4e-09, "cross_section_cm²": {"150 K": 8.4e-17, "450 K": 1.5e-16}, "its_activation_energy_near_300_K_eV": 0.02}}, "hole_capture": {"reaction": "H_i(-1) + h⁺ → H_i(0)", "centre": "attractive", "energy_released_eV": {"HSE06": 1.68, "DD-r²SCAN": 1.74, "HISS": 1.99, "r²SCAN": 1.01}, "barrier_rests_on_an_extended_curve_in": "HSE06, DD-r²SCAN and HISS", "barrier_on_the_curves_eV": {"DD-r²SCAN": "over 2.5"}, "Marcus's_barrier_eV": {"HSE06": "over 2.5", "DD-r²SCAN": "over 2.5", "HISS": "over 2.5", "r²SCAN": "over 2.5"}, "emitted_light_eV": {"HSE06": 1.49, "DD-r²SCAN": 1.59, "HISS": 1.77}, "its_width_at_0_K_eV": {"HSE06": 0.17, "DD-r²SCAN": 0.16, "HISS": 0.19}, "absorbed_light_that_frees_the_carrier_eV": {"HSE06": 1.84, "DD-r²SCAN": 1.88, "HISS": 2.19}, "doubts_on_the_cross_section": "In HSE06 the capture releases over three times its relaxation energy, where one vibration gives far too little, and other routes usually take over. An attractive centre often captures much faster through its hydrogen-like states.", "direct_multiphonon_cross_section_at_300_K_cm²": {"HSE06": "under 1e-24", "DD-r²SCAN": "under 1e-24", "HISS": "under 1e-24", "r²SCAN": "under 1e-24"}, "in_HSE06": {"coupling_eV_per_u½Å": 0.0008, "coupling_taken_at": "H_i(0)", "Sommerfeld_factor_at_300_K": 16.0}}, "agreement_between_methods": {"the_level_lies": {"in the gap's upper half": "HSE06, DD-r²SCAN and HISS", "outside the gap": "r²SCAN"}, "the_lower_barrier_on_the_curves_is": {"the electron's": "HSE06, DD-r²SCAN, HISS and r²SCAN"}, "the_electron's_capture_is": {"inverted": "HSE06, DD-r²SCAN and HISS", "not inverted": "r²SCAN"}, "the_hole's_capture_is": {"inverted": "HSE06, DD-r²SCAN, HISS and r²SCAN"}, "range_of_λ_among_the_hybrids_as_percent_of_its_mean": 36}, "atoms_in_HSE06": {"orbital_that_takes_the_carrier": "By Löwdin's projections at x = 0.5 and one k-point, which can make like atoms differ, it has 21% on H1 (mostly s), 12% on Cu1 (mostly d), 12% on Cu2 (mostly d), 12% on Cu3 (mostly d) and 12% on Cu4 (mostly d), and 6% on the half of the atoms that is furthest from the defect.", "bonds_and_near_distances_that_change_most_Å_from_0_to_-1": ["Cu1–O2 1.881 → 1.952", "O1–Cu2 1.881 → 1.952", "O1–Cu4 1.882 → 1.928", "Cu3–O2 1.882 → 1.928", "Cu1–H1 1.806 → 1.766", "Cu2–H1 1.807 → 1.767"], "columns": "atom | place at x = 0, in Å from the defect's middle | move to x = 1, in Å | moments at x = 0 and 1, in μB | Bader charges likewise", "nearest_atoms": ["H1 | 0.00 0.00 0.00 | 0.06 0.00 0.00 | 0.10 0.00 | -0.28 -0.41", "Cu1 | -0.98 -1.15 -0.99 | 0.03 0.06 0.04 | 0.18 0.00 | 0.65 0.56", "Cu2 | -0.98 1.15 0.99 | 0.03 -0.06 -0.04 | 0.18 0.00 | 0.65 0.56", "Cu3 | 1.00 -1.15 0.99 | -0.01 -0.03 0.01 | 0.17 0.00 | 0.64 0.57", "Cu4 | 1.00 1.15 -0.99 | -0.01 0.03 -0.01 | 0.17 0.00 | 0.64 0.57", "O1 | 0.01 2.40 0.00 | -0.02 0.09 -0.01 | 0.06 0.00 | -1.16 -1.17", "O2 | 0.01 -2.40 0.00 | -0.02 -0.09 0.01 | 0.06 0.00 | -1.16 -1.17"]}, "curves_in_HSE06": {"columns": "x | Q in u½Å | the cell's energy in eV above its own minimum, of H_i(0) | of H_i(-1). Brackets mark a point that the curve leaves out, as one charge's electrons are changing their state there or before it, and a dash one that wasn't obtained.", "points": ["-3.79 | -8.86 | 2.573 | (3.394)", "-2.77 | -6.48 | 1.394 | 2.098", "-1.84 | -4.30 | 0.607 | 1.148", "-0.92 | -2.15 | 0.148 | 0.497", "0.00 | 0.00 | 0.000 | 0.126", "0.25 | 0.58 | 0.010 | 0.070", "0.50 | 1.17 | 0.040 | 0.030", "0.75 | 1.75 | 0.089 | 0.007", "1.00 | 2.34 | 0.156 | 0.000", "2.07 | 4.83 | 0.619 | 0.127", "3.33 | 7.79 | 1.469 | 0.591", "4.60 | 10.76 | (2.585) | 1.419", "5.83 | 13.62 | (3.934) | 2.633"]}, "host_crystal": {"primitive_cell_Å": ["4.2470 0.0000 0.0000", "0.0000 4.2470 0.0000", "0.0000 0.0000 4.2470"], "supercell_matrix": [[-2, 1, 2], [2, -2, 1], [2, 1, 2]], "nearest_image_Å": 12.7, "means_over_directions_in_HSE06": {"optical_permittivity": 6.43, "static_permittivity": 7.32, "mean_longitudinal_optical_phonon_meV": 73}, "masses_of_one_band_and_valley_in_HSE06": {"electron": {"density_of_states": 0.86, "harmonic_mean": 0.86}, "hole": {"density_of_states": 1.9, "harmonic_mean": 0.49}}}, "notes_on_the_results": {"notes_with_values_in_HSE06_unless_they_name_another_method": ["This H_i(-1) lies 0.09 eV above the lowest that was found at that charge, and so is metastable. The level between the two charges' lowest states is at 1.60 eV from the valence band's edge.", "In r²SCAN the level lies outside the gap, so one of the two charges would give up its carrier to a band."]}, "run_times": ["HSE06 relaxation and search for lower electronic states in our DFT code, 4 runs (121 atoms): 26 to 41 s each on one H100.", "HSE06 in our DFT code: both charges' relaxations, the points of both curves, and the searches for lower electronic states (121 atoms): 186 s on one H100.", "HSE06 relaxation of the perfect supercell, and band edges in the primitive cell, in our DFT code (120 atoms): 11 s on one H100.", "HSE06 electron–phonon couplings with the band edges in our DFT code (121 atoms): 141 s on one H100.", "DD-r²SCAN in our DFT code: both charges' relaxations, the points of both curves, and the searches for lower electronic states (121 atoms): 286 s on one H100.", "DD-r²SCAN relaxation of the perfect supercell, and band edges in the primitive cell, in our DFT code (120 atoms): 13 s on one H100.", "HISS in our DFT code: both charges' relaxations, the points of both curves, and the searches for lower electronic states (121 atoms): 233 s on one H100.", "HISS relaxation of the perfect supercell, and band edges in the primitive cell, in our DFT code (120 atoms): 23 s on one H100.", "r²SCAN in our DFT code: both charges' relaxations, the points of both curves, and the searches for lower electronic states (121 atoms): 971 s on 32 vCPUs (AMD EPYC 9755).", "r²SCAN relaxation of the perfect supercell, and band edges in the primitive cell, in our DFT code (120 atoms): 19 s on 32 vCPUs (AMD EPYC)."]}